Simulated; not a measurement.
{"title": "Diffusion of Sc through C49 TiSi₂, by Ti vacancies", "series": ["Guests in C49 TiSi₂, on the Ti site", "Sc in silicides, on a metal's site"], "method": "Plane-wave PAW DFT in our DFT code, in a neutral periodic cell of the ideal crystal, of fixed size, at 0 K, with no zero-point energy or spin–orbit coupling. The learned potential PET-OMat-S 1.0 proposed starting structures, and gives none of the values. r²SCAN relaxed them with quicker settings: a 2×2×2 k-mesh, a smearing of 0.2 eV, coarser grids, larger cores for a host's late metals, and plane waves that fade out around 390 eV. r²SCAN's energies are single points at those structures, on a 5×5×5 mesh (interpolated from a coarser one) with that cutoff at 390 eV and a search for lower electronic and magnetic states, and are extrapolated from a smearing of 0.1 eV to none. PBEsol, RPBE and optB86b-vdW gave single points on the coarse mesh, with spin only where r²SCAN has moments and with those structures stretched to each one's own lattice, and take r²SCAN's correction for the mesh.", "search": "The potential found 16 forms and tried 112 paths between them. r²SCAN then made 16 relaxations, screened the saddles that could matter by single points, and made 14 climbing-image elastic bands, from bent starts. No saddle's vibrations were calculated. The search allows one vacancy, within 6.0 Å of the guest, and at most one host atom on a wrong site, so it leaves out clusters of vacancies. This is diffusion through the perfect lattice, while in a real film grain boundaries are often much faster.", "definitions": "The migration barrier is the highest saddle of the lowest path found on which the guest can travel without end, over the defect's lowest form. The pair has to travel as a whole, so the vacancy must also get round the guest, or leave it and come back. A binding energy is positive where the two attract. The activation energies are the highest saddle over the lone guest on its site, with and without the cost of making the vacancy, and hold at low temperature while few guests are paired. But where a vacancy costs less than the binding energy, most guests on these sites are paired in equilibrium, so the one with equilibrium vacancies counts from the pair, and equals the migration barrier. Clusters aren't allowed for. A guest that prefers another sort of site has to pay that difference too. A removed host atom goes to a reservoir at either of two limits. Each is where the host meets that pure element (hexagonal close-packed Ti; diamond-cubic Si) or, if that comes first, where the other element's vacancies cost nothing. Each method has its own limits, which are named as in r²SCAN. These are outer bounds, which ignore antisites, the host's other compounds and any that the guest would form. A relaxation volume is by how much the defect would swell the crystal at a fixed shape (which the bulk modulus also assumes), and directions are on the conventional cell's three axes.", "known_errors": "Against measurements, the main method's activation energies with equilibrium vacancies, taken at a pure element's chemical potential or midway between the two and not at these records' narrower limits, were 51% off on average (2.25 eV, and at worst 101% too high, for Mo in MoSi₂) for 10 cases in TiC, ZrC, NbC, NiAl, MoSi₂, TiSi₂, CoSi₂ and TiN, and 9 were too high. That misses our mark for the values. The other functionals erred alike. The cell's size and the search's limits explain a part. The rest, which wasn't tested, is probably that real samples are off stoichiometry, and diffuse by clusters of defects or along boundaries. So diffusion in a real film may be many decades faster. The barrier wasn't checked apart from the other terms. In tests, a final mesh 1.6 times as dense moved 9 barriers by 0.01 eV on average (0.4% of their size, and 0.03 eV at most), and 21 vacancies' formation energies by 0.03 eV on average (1.4% of their size, and 0.13 eV at most). Cells of twice the size moved 14 barriers by 0.09 eV on average (3.0% of their size, and 0.39 eV at most), and 12 vacancies' formation energies by 0.07 eV on average (2.3% of their size, and 0.29 eV at most). VASP in our DFT code's place moved 7 barriers by 0.01 eV on average (0.3% of their size, and 0.02 eV at most), and 4 vacancies' formation energies by 0.01 eV on average (0.3% of their size, and 0.02 eV at most). The search can miss a lower path or form. Of 53 routes that a test searched again, twice as hard and with other potentials, 4 ended with a saddle or a resting form over 0.1 eV lower, and 2 with one that much higher, by up to 23% of the barrier. Binding energies are less sure in proportion. The denser mesh moved 7 of them by 0.03 eV on average (9% of their size, and 0.06 eV at most), and the larger cells moved 10 by 0.04 eV (10%, and 0.14 eV at most).", "doubts": ["Some of these results are doubtful; see the notes after them."], "host": {"name": "C49 TiSi₂", "structure": "ZrSi₂ type (C49)", "space_group": "Cmcm (63)", "r²SCAN lattice constants, Å": [3.527, 13.514, 3.565], "r²SCAN bulk modulus, GPa": 139, "supercell": "120 sites, at least 13.2 Å from their images", "formation energy, eV per atom": {"r²SCAN": -0.55, "PBEsol": -0.67, "RPBE": -0.52, "optB86b-vdW": -0.57}, "r²SCAN mean Bader charges, e": {"Ti": 1.25, "Si": -0.62}, "r²SCAN chemical potentials, in eV from the pure elements'": {"Ti-rich (where Si vacancies cost nothing)": {"Ti": -0.25, "Si": -0.71}, "Si-rich": {"Ti": -1.66, "Si": 0.0}}}, "values": {"migration barrier, eV": {"r²SCAN": 5.27, "PBEsol": 5.05, "RPBE": 4.78, "optB86b-vdW": 4.96}, "vacancy's formation energy, eV": {"against pure Ti": {"r²SCAN": 2.93, "PBEsol": 2.94, "RPBE": 2.59, "optB86b-vdW": 2.79}, "Ti-rich (where Si vacancies cost nothing)": {"r²SCAN": 2.69, "PBEsol": 2.94, "RPBE": 2.4, "optB86b-vdW": 2.79}, "Si-rich": {"r²SCAN": 1.27, "PBEsol": 0.93, "RPBE": 1.03, "optB86b-vdW": 1.09}}, "activation energy with equilibrium vacancies, eV": {"Ti-rich (where Si vacancies cost nothing)": {"r²SCAN": 7.92, "PBEsol": 7.96, "RPBE": 7.16, "optB86b-vdW": 7.72}, "Si-rich": {"r²SCAN": 6.51, "PBEsol": 5.95, "RPBE": 5.78, "optB86b-vdW": 6.02}}, "binding energy of the lowest pair, eV": {"r²SCAN": 0.03, "PBEsol": 0.03, "RPBE": 0.03, "optB86b-vdW": 0.03}, "activation energy at a fixed concentration of vacancies, eV": {"r²SCAN": 5.24, "PBEsol": 5.02, "RPBE": 4.76, "optB86b-vdW": 4.93}, "r²SCAN binding energy of a pair 4.84 Å apart, eV": 0.0, "the path's highest hop that moves the guest": {"in which": "the guest moves 3.24 Å", "its top over the lowest pair, eV": {"r²SCAN": 4.67, "PBEsol": 4.45, "RPBE": 4.24, "optB86b-vdW": 4.43}}, "directions": "That barrier is for travel along [0 0 1] or any equivalent. A vacancy that goes further than 6.0 Å from the guest wasn't tried, and might open more directions at that barrier.", "migration barrier within the (0 1 0) plane or any equivalent (an upper bound), eV": {"r²SCAN": 5.64, "PBEsol": 5.82, "RPBE": 5.22, "optB86b-vdW": 5.43}, "migration barrier in all three dimensions (an upper bound), eV": {"r²SCAN": 6.63, "PBEsol": 6.86, "RPBE": 6.14, "optB86b-vdW": 6.45}, "agreement": "r²SCAN, PBEsol, RPBE and optB86b-vdW put the migration barrier from 4.78 to 5.27 eV, a spread of 9% of r²SCAN's value."}, "rates": {"about": "Each is log₁₀ of a rate in s⁻¹, as ν exp(−E/kT) with that functional's energy. ν is 6.9 THz, the frequency in a sine-shaped well of the limiting hop's r²SCAN height, length and mass. That leaves out the entropy and the number of equivalent hops, which can add two or more decades, and an error of 0.1 eV is 0.75 decades at 400 °C.", "one pair's passages over the highest saddle": {"100 °C": {"r²SCAN": -58.3, "PBEsol": -55.4, "RPBE": -51.8, "optB86b-vdW": -54.1}, "400 °C": {"r²SCAN": -26.6, "PBEsol": -25.0, "RPBE": -23.0, "optB86b-vdW": -24.3}, "800 °C": {"r²SCAN": -11.9, "PBEsol": -10.9, "RPBE": -9.6, "optB86b-vdW": -10.4}}}, "the lowest form, in r²SCAN": {"form": "The guest is on a site of Ti, 0.02 Å from its centre. Empty site: Ti (4.7 Å from the guest).", "guest's nearest atoms' distances, Å": {"Si": [2.62, 2.62, 2.62, 2.64, 2.71, 2.71, 2.75, 2.77, 2.81, 2.83], "Ti": [3.3, 3.31]}, "guest's Bader charge, e": 1.37, "guest's Bader volume, Å³": 9.8, "guest's moment, μB": 0.0, "relaxation volume, Å³": 1.1, "atoms around the guest (x y z from it, Å)": "Si -1.79 0.63 1.80; Si 1.81 0.61 1.80; Si -1.79 0.61 -1.82; Si 1.81 0.62 -1.82; Si 1.80 -2.03 -0.01; Si 0.01 -2.01 -1.82; Si -0.02 -2.09 1.79; Si -1.77 -2.13 0.03; Si -1.77 2.18 -0.01; Si 1.80 2.18 -0.01; Ti 0.01 2.78 1.78; Ti 0.01 2.78 -1.80"}, "the highest saddle, in r²SCAN": {"on a hop in which": "an atom of Ti moves 3.3 Å", "that atom's nearest atoms' distances, Å": {"Si": [2.32, 2.33, 2.48, 2.49, 2.92, 2.95]}, "guest's nearest atoms' distances, Å": {"Si": [2.6, 2.62, 2.63, 2.66, 2.68, 2.69, 2.71, 2.73, 2.75, 2.82], "Ti": [3.07, 3.27]}, "guest's Bader charge, e": 1.35, "guest's Bader volume, Å³": 9.7, "guest's moment, μB": 0.0, "relaxation volume, Å³": 11.1, "atoms around the guest (x y z from it, Å)": "Si -1.80 0.68 1.76; Si 1.83 0.66 1.76; Si 2.06 0.24 -1.61; Si -1.83 0.59 -1.84; Si 0.02 -2.03 1.76; Si -1.76 -2.03 -0.05; Si 0.02 -1.96 -1.87; Si 1.81 -2.04 -0.01; Si 1.68 2.17 -0.18; Si -1.69 2.26 -0.11; Ti 0.36 1.40 -2.70; Ti 0.02 2.76 1.76"}, "path": {"about": "Energies here are r²SCAN's with the quicker settings, over form A, which is the lowest with the final ones. These hops can be repeated without end, and each round advances the guest by 1.78 Å along [0 0 1] on average.", "forms": {"A": {"energy, eV": 0.0, "form": "The guest is on a site of Ti, 0.02 Å from its centre. Empty site: Ti (4.7 Å from the guest)."}, "B": {"energy, eV": 0.16, "form": "The guest is on a site of Ti, 0.05 Å from its centre. Empty site: Ti (3.3 Å from the guest)."}, "C": {"energy, eV": 0.24, "form": "The guest is on a site of Ti, 0.05 Å from its centre. Empty site: Ti (3.6 Å from the guest)."}, "D": {"energy, eV": 3.28, "form": "The guest lies off the sites, 0.71 Å from the nearest. Empty or shared sites: Si (0.7 Å from the guest), Ti (2.2 Å from the guest). An atom of Si (2.6 Å from the guest) stands on a site of Ti."}}, "hops": [{"from": "B", "to": "C", "in which": "an atom of Ti moves 3.3 Å", "top, eV": 5.27}, {"from": "C", "to": "D", "in which": "an atom of Si moves 2.93 Å and the guest moves 2.19 Å", "top, eV": 3.71}, {"from": "D", "to": "D", "in which": "an atom of Si moves 2.37 Å and an atom of Si moves 2.37 Å", "top, eV": 4.23}, {"from": "D", "to": "C", "in which": "an atom of Si moves 2.93 Å and the guest moves 2.19 Å", "top, eV": 3.71}, {"from": "C", "to": "B", "in which": "an atom of Ti moves 3.3 Å", "top, eV": 5.27}, {"from": "B", "to": "B", "in which": "the guest moves 3.24 Å", "top, eV": 4.68}]}, "notes_on_the_results": {"doubts": ["A host atom's hop limits the path, and atoms can take wrong sites well under its top. Cycles with two host atoms on wrong sites weren't tried, so the barrier is an upper bound."]}, "run_times": ["r²SCAN relaxation of the perfect supercell, in our DFT code (120 atoms): 64 s on 16 vCPUs (AMD EPYC).", "r²SCAN single points at the full cutoff, on the fine mesh with a search for lower electronic states, and on the coarse mesh, in our DFT code, 11 runs (119 to 120 atoms): 26 to 33 s each on one H100.", "single points in PBEsol, RPBE, optB86b-vdW, in our DFT code, 4 runs (119 to 120 atoms): 10 to 35 s each on one H100.", "relaxations of a reference crystal or molecule in each functional, in our DFT code, 8 runs (2 to 8 atoms): 5 to 69 s each on 8 vCPUs (AMD EPYC).", "a search for forms and paths with the learned potential PET-OMat-S 1.0, which only proposes structures (119 atoms): 1,735 s on 8 vCPUs (AMD EPYC).", "a stretch of the search for the lowest path, which is many r²SCAN relaxations and elastic bands, in our DFT code (119 atoms): 351 s on one H100.", "a search for single sites' forms with the learned potential PET-OMat-S 1.0, which only proposes structures, 2 runs (119 to 120 atoms): 46 to 320 s each on 4 vCPUs (AMD EPYC).", "r²SCAN relaxations of one site, in our DFT code, 2 runs (119 to 120 atoms): 74 to 164 s each on 8 vCPUs (AMD EPYC, AMD EPYC 9755)."]}